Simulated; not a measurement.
{"formula": "Ca4AsNTe", "space_group": "Cmcm", "property": "electronic permittivity and Born charges", "method": {"name": "HSE06 perturbation theory, with the ions held, on the structure from r²SCAN+rVV10", "program": "dft", "known_error": "In our tests of HSE06 on 19 crystals without moments, the electronic permittivity was typically 2% from the measured one, and at worst 35% too low."}, "notes": ["The indices and the reflectance, at normal incidence, hold well below the gap and above the vibrations, and the polarisability is by Clausius and Mossotti's relation. A single permittivity is a mean over directions, and the single index and the reflectance follow from the mean electronic permittivity. The principal indices are listed lowest first, and the birefringence is their spread.", "Tensors have x along a and y in the plane of a and b, and a Born tensor is that of the atom at its site's listed position, with a row for each direction of the field. An element's sites are numbered in the structure's order.", "The structure's stability wasn't tested in HSE06.", "The values leave out spin–orbit coupling.", "The remaining notes are on the crystal's structure and ground state.", "Without spin–orbit coupling, a narrow gap in r²SCAN+rVV10 of a compound of Sb, Te, Hg or Tl can be too wide as well as too narrow."], "caution": "Some of these results are doubtful; see the notes after them.", "values": {"electronic_permittivity": 6.73, "refractive_index": 2.59, "principal_refractive_indices": [2.542, 2.618, 2.623], "birefringence": 0.081, "reflectance_below_the_gap": 0.197, "electronic_polarisability_Å3_per_formula_unit": 26.7, "electronic_permittivity_tensor": [[6.88, 0, 0], [0, 6.46, 0], [0, 0, 6.85]], "born_charges_e": [{"site": "Ca1", "mean": 2.38, "tensor": [[2.14, 0, 0], [0, 2.56, 0], [0, 0, 2.46]]}, {"site": "Ca2", "mean": 2.39, "tensor": [[2.54, 0, 0], [0, 2.43, 0], [0, 0, 2.21]]}, {"site": "Ca3", "mean": 2.24, "tensor": [[2.42, 0.14, 0.09], [0.1, 1.89, 0.15], [0.09, 0.13, 2.42]]}, {"site": "As", "mean": -3.03, "tensor": [[-3.08, 0, 0], [0, -2.96, 0], [0, 0, -3.05]]}, {"site": "N", "mean": -3.9, "tensor": [[-4.03, 0, 0], [0, -3.63, 0], [0, 0, -4.03]]}, {"site": "Te", "mean": -2.34, "tensor": [[-2.4, 0, 0], [0, -2.18, 0], [0, 0, -2.43]]}]}, "structure": {"cell": {"a": 6.635, "b": 15.467, "c": 6.642}, "sites": [["Ca", "4c", 0, 0.0831, 0.25], ["Ca", "4c", 0, 0.4031, 0.25], ["Ca", "8d", 0.25, 0.25, 0], ["As", "4c", 0, 0.8872, 0.25], ["N", "4c", 0, 0.2505, 0.25], ["Te", "4c", 0, 0.6042, 0.25]], "relaxed_in": "r²SCAN+rVV10", "starting_structure": "a calculated one from the Alexandria database"}, "ground_state": {"method": "r²SCAN+rVV10", "program": "dft", "energy_above_hull_meV_per_atom": 8, "magnetic_order": "none"}, "notes_on_the_results": {"notes": ["Where the gap without exact exchange is narrow or closed, as it is here, HSE06's electronic permittivity can be far off."]}, "run_times": {"this_property": ["HSE06 single point (14 atoms, 36 k-points): 26 s on 16 vCPUs (AMD EPYC).", "HSE06 DFPT permittivity and Born charges with their ground state (14 atoms, 36 k-points, further k-points of its own for the field's response): 3.8 min on 32 vCPUs (AMD EPYC).", "Together these used 2.1 vCPU-hours."]}}